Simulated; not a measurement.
{"formula": "Ba2SrPbSe4", "space_group": "P2/m", "property": "refractive index and optical absorption", "method": {"name": "r²SCAN with spin–orbit coupling, by independent particles, with the shift that would give HSE06's gap without the coupling, and without excitons, local fields or phonons", "program": "dft", "known_error": "In our tests it missed 15 measured gaps of compounds of Tl, Pb or Bi by 0.4 eV on average, mostly too low, and eight refractive indices were 4% too high."}, "notes": ["Each transition is smeared by 0.1 eV, which limits how well an onset is placed.", "The remaining notes are on the crystal's structure and ground state.", "The gap in r²SCAN+rVV10 is typically 20 to 30% too narrow, by our tests.", "With spin–orbit coupling a gap in r²SCAN+rVV10 is usually too narrow, so it needn't be nearer the real one than the gap without."], "structure": {"cell": {"a": 7.825, "b": 4.528, "c": 7.853, "beta": 109.47}, "sites": [["Ba", "1a", 0, 0, 0], ["Ba", "1f", 0, 0.5, 0.5], ["Sr", "1e", 0.5, 0.5, 0], ["Pb", "1g", 0.5, 0, 0.5], ["Se", "2m", 0.264, 0, 0.7549], ["Se", "2n", 0.2637, 0.5, 0.2542]], "relaxed_in": "r²SCAN+rVV10", "starting_structure": "a calculated one from the Alexandria database"}, "values": {"refractive_index_at_long_wavelengths": 2.51, "electronic_permittivity": 6.3, "refractive_index_at_589_nm": 2.78, "refractive_index_at_589_nm_by_polarisation": {"at 4° from a": 2.74, "nearly perpendicular to the ab plane": 2.77, "along b": 2.83}, "birefringence_at_long_wavelengths": 0.044, "birefringence_at_589_nm": 0.094, "abbe_number": null, "onset_of_direct_absorption_at_1_per_μm_eV": 2.56, "onset_above_band_gap_eV": 0.03, "onset_of_direct_absorption_at_10_per_μm_eV": 2.97, "direct_absorption_at_589_nm_per_μm": 0, "efficiency_of_an_ideal_solar_cell_0.5_μm_thick_by_direct_absorption_percent": 11.1}, "ground_state": {"method": "r²SCAN+rVV10", "program": "dft", "energy_above_hull_meV_per_atom": 18, "magnetic_order": "none"}, "notes_on_the_results": {"notes": ["Every transition is moved up by 0.29 eV, which without the coupling would make the least direct gap 2.95 eV, as in HSE06. The coupling narrows r²SCAN's least direct gap by 0.41 eV, to 2.24 eV, which the shift makes 2.53 eV. The band gap is taken as 2.53 eV too, since the change in r²SCAN's would leave the one in HSE06 at 2.57 eV, above that direct gap.", "Some polarisation reaches 1 per μm at 2.53 eV, and at 2.70 eV all of them do, a spread of 0.17 eV. The first polarisation lies along b and the last at 34° from c, 90° apart.", "Up to 10 eV, the mean ε₂, smoothed by 0.1 eV, has peaks of 7.9 at 3.8 eV and 9.1 at 5.1 eV.", "The mean index rises by 0.3378 from 656 to 486 nm, for an Abbe number of 5.3, which doesn't count, since the crystal absorbs at or near those wavelengths.", "Sunlight (AM1.5G) offers 5.8 mA/cm² above the band gap of 2.53 eV, of which a film 500 nm thick on a mirror, with no reflection at its front, absorbs 5.4. With only the radiative loss of a perfect absorber with that gap, a film's efficiency would be 11.1%.", "Without the coupling, by the same functional and shift, absorption would reach 1 per μm at 3.05 eV, which is 0.22 eV above its band gap of 2.83 eV; the spread between polarisations would be 0.41 eV; the index at 589 nm would be 2.67; the Abbe number would be 9.0; a film's efficiency would be 3.9%."]}, "run_times": {"this_property": ["r²SCAN single point, 2 runs (8 atoms): 9 s (32 k-points) and 22 s (128 k-points) on 4 vCPUs (Intel Xeon).", "r²SCAN single point with band energies, 2 runs (8 atoms, 32 k-points): 17 s (bands at 43 k-points) and 24 s (bands at 94 k-points) on 4 vCPUs (Intel Xeon).", "HSE06 single point with band energies (8 atoms, 45 k-points, bands at 10 k-points): 31 s on 16 vCPUs (Intel Xeon).", "r²SCAN+SOC single point with band energies (8 atoms, 32 k-points, with a search for the band edges over many further k-points): 27 s on 16 vCPUs (Intel Xeon).", "r²SCAN+SOC single point with independent-particle optics (8 atoms, 54 k-points, 1,458-point k-mesh for the optics, 230 bands): 15 min on 16 vCPUs (Intel Xeon).", "r²SCAN single point with independent-particle optics (8 atoms, 54 k-points, 1,458-point k-mesh for the optics, 115 bands): 97 s on 16 vCPUs (Intel Xeon).", "r²SCAN single point with independent-particle optics (8 atoms, 54 k-points, 115 bands, k·p interpolation between the k-points): 86 s on 4 vCPUs (Intel Xeon).", "Together these used 5.0 vCPU-hours."]}}